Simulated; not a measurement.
{"formula": "Sc2AuZn3", "space_group": "Pmm2", "property": "orbital make-up of the electronic states", "method": {"name": "r²SCAN, with Löwdin's projections of the states", "program": "our DFT code", "known_error": "In our tests on 61 crystals, our DFT code and VASP agreed within 0.05 eV on a centre and 1 point on a share nine times in ten, but another choice of orbitals often changes a share by 10 to 60% of itself, and typically moves a centre by 0.1 eV, or by 0.3 for an early metal's d and 0.7 for a metal's p."}, "notes": ["Our DFT code projects the states on free atoms' orbitals, made orthogonal by Löwdin's method, and our own script averages over energy, so counts and shares are approximate.", "A shell's centre is the mean energy of the middle 80% of its filled states, over all its element's atoms, and its marks are the means around their 10% and 90% points. Its count includes its share of the bonds, so a formally empty shell has one too.", "In our tests against measurement (in arXiv:1505.05245 and arXiv:2007.11150), r²SCAN put the d states of Zn and Cd 1.6 to 3.2 eV too high.", "Energies are from the Fermi level, and states are counted down to −12 eV, or −17 for Sc 3d and Zn 3d. A shell may have gaps between its marks, so its centre is a mean and needn't be a level. Weight in a distant band can pull a mark far out, and the centre too.", "Densities of states are of both spins, and are converged to about 5%, except beside narrow peaks and in dips. Those at the Fermi level are averaged over about 0.1 eV, so beside a steep edge they take in its tail.", "The rest of the states lies in shells that aren't named, such as most elements' outer s, or in no orbital, as between the atoms. Most metals' empty p shells aren't projected on, so their neighbours' counts and shares take in part of that weight.", "The d shell of Sc is wide enough to take in part of the neighbours' states, so its weight in the filled states and at the Fermi level can be too high.", "These states are calculated without spin–orbit coupling, which would split Au 5d."], "values": {"filled_shells": {"Sc 3d": {"electrons_per_atom": 2.1, "centre_eV": -1.89, "lower_mark_eV": -5.8, "upper_mark_eV": -0.2}, "Au 5d": {"electrons_per_atom": 9.6, "centre_eV": -5.16, "lower_mark_eV": -6.5, "upper_mark_eV": -4.0}, "Zn 3d": {"electrons_per_atom": 9.9, "centre_eV": -7.38, "lower_mark_eV": -7.8, "upper_mark_eV": -6.8}}, "states_at_the_fermi_level_per_eV_per_atom": 0.5, "mean_states_per_eV_per_atom_in_ranges_from_the_fermi_level": {"−1.5 to 0 eV": 0.54, "−0.3 to 0 eV": 0.48, "0 to 0.3 eV": 0.61, "0 to 1.5 eV": 0.58}, "shares_at_the_fermi_level_percent": {"Sc 3d": 62, "Au 5d": 2, "Zn 3d": 1, "the rest": 35}, "states_at_the_fermi_level_per_eV_per_atom_of_its_element": {"Sc 3d": 0.93, "Au 5d": 0.065, "Zn 3d": 0.01}}, "structure": {"cell": {"a": 3.187, "b": 4.36, "c": 7.587}, "sites": [["Sc", "1a", 0, 0, 0], ["Sc", "1b", 0, 0.5, 0.4867], ["Au", "1c", 0.5, 0, 0.3293], ["Zn", "1c", 0.5, 0, 0.6694], ["Zn", "1d", 0.5, 0.5, 0.1492], ["Zn", "1d", 0.5, 0.5, 0.8244]], "relaxed_in": "r²SCAN", "starting_structure": "a guess, made by putting other elements into a known structure and scaling its cell"}, "ground_state": {"method": "r²SCAN", "program": "our DFT code", "energy_above_hull_meV_per_atom": 13, "magnetic_order": "none"}, "notes_on_the_results": {"notes": ["Within 1.5 eV of the Fermi level the density of states, per eV and atom and averaged over about 0.1 eV, is highest (0.79) at +0.40 eV. It stays above half of that from −1.33 to +1.18 eV. Within 1.5 eV of the Fermi level it is lowest (0.32) at the lower end of that range."]}, "run_times": {"this_property": ["Our DFT code, r²SCAN single point with density of states (6 atoms, 440 k-points, 2,835-point k-mesh for the density of states): 16 s on 16 vCPUs (AMD EPYC)."]}}